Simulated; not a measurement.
{"formula": "Tl2Cu2PuSe4", "space_group": "C2/m", "property": "orbital make-up of the electronic states", "method": {"name": "r²SCAN+rVV10, with Löwdin's projections of the states", "program": "our DFT code", "known_error": "In our tests on 61 crystals, our DFT code and VASP agreed within 0.05 eV on a centre and 1 point on a share nine times in ten, but another choice of orbitals often changes a share by 10 to 60% of itself, and typically moves a centre by 0.1 eV, or by 0.3 for an early metal's d and 0.7 for a metal's p."}, "notes": ["Our DFT code projects the states on free atoms' orbitals, made orthogonal by Löwdin's method, and our own script averages over energy, so counts and shares are approximate.", "A shell's centre is the mean energy of the middle 80% of its filled states, over all its element's atoms, and its marks are the means around their 10% and 90% points. Its count includes its share of the bonds, so a formally empty shell has one too.", "Energies are from the Fermi level, and states are counted down to −12 eV, or −17 for Tl 6s, Tl 6p, Pu 6d and Se 4p. A shell may have gaps between its marks, so its centre is a mean and needn't be a level. Weight in a distant band can pull a mark far out, and the centre too.", "In reality the 5f states of Pu are much changed by spin–orbit coupling and by correlation, which are left out, so their figures are only a rough guide.", "Densities of states are of both spins, and are converged to about 5%, except beside narrow peaks and in dips. Those at the Fermi level are averaged over about 0.1 eV, so beside a steep edge they take in its tail.", "The rest of the states lies in shells that aren't named, such as most elements' outer s, or in no orbital, as between the atoms. Most metals' empty p shells aren't projected on, so their neighbours' counts and shares take in part of that weight.", "The d shell of Pu is wide enough to take in part of the neighbours' states, so its weight in the filled states and at the Fermi level can be too high.", "These states are calculated without spin–orbit coupling, which would split Se 4p and Tl 6p.", "The remaining notes are on the crystal's structure and ground state.", "A partly filled 5f shell has several states in r²SCAN, and a calculation can end in one that is up to 0.1 eV per atom above the lowest, with another gap and another ranking of the magnetic orders.", "r²SCAN puts the filled 5f levels of plutonium too high and the empty ones too low, which can close a gap.", "r²SCAN+rVV10 can give a metal moments that are too large, or that the real one lacks, and can choose the wrong order."], "caution": "The crystal's structure or ground state is in some doubt; see the notes after the results.", "values": {"filled_shells": {"Tl 6s": {"electrons_per_atom": 1.9, "centre_eV": -5.05, "lower_mark_eV": -6.6, "upper_mark_eV": -1.9}, "Tl 6p": {"electrons_per_atom": 0.9, "centre_eV": null, "lower_mark_eV": null, "upper_mark_eV": -1.2}, "Cu 3d": {"electrons_per_atom": 9.7, "centre_eV": -2.34, "lower_mark_eV": -3.7, "upper_mark_eV": -1.0}, "Pu 6d": {"electrons_per_atom": 2.5, "centre_eV": null, "lower_mark_eV": null, "upper_mark_eV": -1.4}, "Pu 5f": {"electrons_per_atom": 5.2, "centre_eV": -1.56, "lower_mark_eV": -2.6, "upper_mark_eV": -0.6}, "Se 4p": {"electrons_per_atom": 4.5, "centre_eV": -3.0, "lower_mark_eV": -5.3, "upper_mark_eV": -0.9}}, "states_at_the_fermi_level_per_eV_per_atom": 0.34, "mean_states_per_eV_per_atom_in_ranges_from_the_fermi_level": {"−1.5 to 0 eV": 0.78, "−0.3 to 0 eV": 0.25, "0 to 0.3 eV": 0.58, "0 to 1.5 eV": 0.24}, "shares_at_the_fermi_level_percent": {"Pu 5f": 72, "Se 4p": 15, "Cu 3d": 9, "Tl 6p": 2, "Pu 6d": 1, "the rest": 1}, "states_at_the_fermi_level_per_eV_per_atom_of_its_element": {"Tl 6s": 0.006, "Tl 6p": 0.024, "Cu 3d": 0.14, "Pu 6d": 0.034, "Pu 5f": 2.25, "Se 4p": 0.11}}, "structure": {"cell": {"a": 14.594, "b": 4.007, "c": 7.919, "beta": 108.89}, "sites": [["Tl", "4i", 0.1371, 0, 0.5618], ["Cu", "4i", 0.3163, 0, 0.0085], ["Pu", "2a", 0, 0, 0], ["Se", "4i", 0.2019, 0, 0.1829], ["Se", "4i", 0.4757, 0, 0.2371]], "relaxed_in": "r²SCAN+rVV10", "starting_structure": "a calculated one from the Alexandria database"}, "ground_state": {"method": "r²SCAN+rVV10", "program": "our DFT code", "energy_above_hull_meV_per_atom": 0, "magnetic_order": "antiferromagnetic", "kind_of_order_is_decided_in_this_method": false}, "notes_on_the_results": {"notes": ["Part of Tl 6p lies far down, among the s bands, which pull its lower mark down to −13.2 eV, and can pull its centre too, which comes out at −4.80 eV, so neither is given as a value.", "Part of Pu 6d lies far down, among the s bands, which pull its lower mark down to −13.2 eV, and can pull its centre too, which comes out at −4.83 eV, so neither is given as a value.", "Within 1.5 eV of the Fermi level the density of states, per eV and atom and averaged over about 0.1 eV, is highest (1.34) at the lower end of that range. Unaveraged, it is under 0.002, as in a gap or a very light band, from about +0.91 to +1.16 eV.", "The remaining notes are on the crystal's structure and ground state.", "The ground state's moments on plutonium are the spins alone, without the orbital moments that spin–orbit coupling brings. The real moments on plutonium, and their order, may be quite different, or they may vanish.", "The magnetic order is undecided, since the lowest states are too close to rank with confidence."]}, "run_times": {"this_property": ["Our DFT code, r²SCAN+rVV10 single point with density of states (18 atoms, 9×9×9 k-mesh, 17×17×17 k-mesh for the density of states, spin-polarised): 62 min on 16 vCPUs (AMD EPYC)."]}}